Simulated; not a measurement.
{"formula": "C10H8Cl2CuN2", "space_group": "P-1", "property": "relaxed structure and formation energy", "method": {"name": "r²SCAN+rVV10", "program": "dft", "known_error": "On molecular and organic crystals with hydrogen in our tests, none with a Hubbard U, it put 14 formation energies 0.1 eV per atom below their measured enthalpies, and made volumes 5% too small, on average. Its competing phases and elements may have used any of our builds. Put on one zero, their energies agreed within 0.13 meV per atom in nine of ten, but about one magnetic run in fifty ended in another state."}, "notes": ["The hull is built from a list of measured and predicted phases of these elements, in the same method. Most of those were relaxed by a learned potential and then loosely by DFT, which in a few left the potential's cell as it was.", "In our tests the cohesive energies of 22 transition metals missed by 0.4 eV per atom on average, and a compound carries its elements' errors in proportion.", "The formation energy leaves out zero-point energy, which matters with so much hydrogen.", "The cohesive energy is relative to free atoms, and not to free molecules.", "An organic compound can lie far above the hull and still keep, since its bonds change only over high barriers.", "The groups are judged by their atoms' distances, and leave out bonds to metals.", "A label such as N1 counts that element's sites, in the structure's order.", "The formation energy is relative to N₂ molecules, H₂ molecules, fcc Cu, graphite and Cl₂ molecules.", "Our list of phases has no other structure of this formula, so none was compared.", "r²SCAN binds monovalent Cu in halides too weakly against divalent Cu and the metal, by 0.3 to 0.5 eV for each Cu atom in our tests against measurement. So it makes the real CuCl, CuBr and CuI unstable, and halides with less Cu too stable.", "Without a U, the gap in r²SCAN+rVV10 of a compound with moments on an open d shell can be several times too narrow.", "r²SCAN+rVV10 can choose the wrong magnetic order, or give one to a crystal that really has none."], "caution": "Some of these results are doubtful; see the notes after them.", "structure": {"cell": {"a": 7.118, "b": 8.931, "c": 9.167, "alpha": 114.56, "beta": 104.99, "gamma": 97.96}, "sites": [["N", "2i", 0.0671, 0.1787, 0.3406], ["N", "2i", 0.3623, 0.3199, 0.6359], ["H", "2i", 0.1322, 0.3082, 0.9633], ["H", "2i", 0.1281, 0.8047, 0.3231], ["H", "2i", 0.137, 0.788, 0.8385], ["H", "2i", 0.2795, 0.1041, 0.0441], ["H", "2i", 0.2883, 0.6089, -0.0008], ["H", "2i", 0.3258, 0.9148, 0.5716], ["H", "2i", 0.411, 0.9308, 0.143], ["H", "2i", 0.4468, 0.4588, 0.1566], ["Cu", "2i", 0.2251, 0.4266, 0.4987], ["C", "2i", 0.0826, 0.8833, 0.8095], ["C", "2i", 0.0683, 0.8918, 0.2829], ["C", "2i", 0.0804, 0.1716, 0.8762], ["C", "2i", 0.1395, 0.0682, 0.3887], ["C", "2i", 0.1601, 0.0577, 0.9218], ["C", "2i", 0.2987, 0.1472, 0.5573], ["C", "2i", 0.3792, 0.0536, 0.6338], ["C", "2i", 0.4057, 0.6813, 0.1249], ["C", "2i", 0.4722, 0.8589, 0.2047], ["C", "2i", 0.4925, 0.5969, 0.2099], ["Cl", "2i", 0.055, 0.52, 0.3215], ["Cl", "2i", 0.4501, 0.6888, 0.672]], "relaxed_in": "r²SCAN+rVV10", "before_relaxation": {"source": "a measured one from the Crystallography Open Database", "space_group": "P-1", "cell": {"a": 7.192, "b": 8.987, "c": 9.424, "alpha": 115.14, "beta": 107.2, "gamma": 95.62}, "sites": [["N", "2i", 0.0741, 0.1811, 0.3432], ["N", "2i", 0.3744, 0.3251, 0.6394], ["H", "2i", 0.124, 0.2857, 0.9334], ["H", "2i", 0.1259, 0.8239, 0.3354], ["H", "2i", 0.1265, 0.8056, 0.842], ["H", "2i", 0.2581, 0.0984, 0.0218], ["H", "2i", 0.2904, 0.6115, 0.0094], ["H", "2i", 0.3416, 0.9422, 0.5916], ["H", "2i", 0.4112, 0.9101, 0.1378], ["H", "2i", 0.436, 0.4719, 0.1552], ["Cu", "2i", 0.2326, 0.4288, 0.499], ["C", "2i", 0.0731, 0.8821, 0.8066], ["C", "2i", 0.0742, 0.8981, 0.2956], ["C", "2i", 0.075, 0.1662, 0.8617], ["C", "2i", 0.1468, 0.071, 0.3939], ["C", "2i", 0.1529, 0.0565, 0.9147], ["C", "2i", 0.307, 0.153, 0.5646], ["C", "2i", 0.3878, 0.0627, 0.6456], ["C", "2i", 0.3944, 0.6735, 0.1184], ["C", "2i", 0.4652, 0.8501, 0.1956], ["C", "2i", 0.4813, 0.5922, 0.2067], ["Cl", "2i", 0.0465, 0.5203, 0.3257], ["Cl", "2i", 0.4565, 0.6882, 0.6701]]}}, "values": {"formation_energy_eV_per_atom": -0.121, "energy_above_hull_meV_per_atom": 247, "cohesive_energy_eV_per_atom": 5.0, "band_gap_eV": 1.45, "gap_is_direct": false, "least_direct_gap_eV": 1.73, "density_g_per_cm3": 1.96, "volume_Å3_per_atom": 10.68, "magnetic_order": "ferromagnetic", "kind_of_order_is_decided_in_this_method": false, "net_moment_μB_per_formula_unit": 1.0, "covalent_groups_of_non_metals_per_formula_unit": {"C10H8N2": 1}, "dimensions_of_bonding": 0, "is_polar": false, "nearest_neighbours_Å": {"H–C": 1.08, "N–C": 1.33, "N–Cu": 2.02, "Cu–Cl": 2.26}, "neighbours": {"N1 and N2": "2 C at 1.33 to 1.35 Å (119° apart) and 1 Cu at 2.02 Å", "H1, H2, H3, H4, H5, H6, H7 and H8": "1 C at 1.08 to 1.09 Å", "Cu": "2 N at 2.02 Å (81° apart) and 4 Cl (2 at 2.26 to 2.28 and 2 at 2.87 to 3.17 Å) [CuN₂Cl₄ octahedron, uneven bonds, angles 78 to 100°]", "C1 and C10": "1 H at 1.08 Å, 1 N at 1.33 Å and 1 C at 1.39 Å (N–C–C 122°)", "C2, C3, C5, C7, C8 and C9": "1 H at 1.08 to 1.09 Å and 2 C at 1.38 to 1.39 Å (C–C–C 118 to 119°)", "C4 and C6": "1 N at 1.35 Å and 2 C at 1.39 to 1.46 Å", "Cl1 and Cl2": "2 Cu (1 at 2.26 to 2.28 and 1 at 2.87 to 3.17 Å) (89 to 91° apart)"}, "shortest_distances_of_other_pairs_Å": {"Cu–C": 2.84, "Cu–Cu": 3.63}, "lowest_mixture_of_other_formulas": [{"formula": "NH4Cl", "space_group": "P-43m", "share_of_atoms": 0.522, "formation_energy_eV_per_atom": -0.706, "structure_is_from": "the Materials Project"}, {"formula": "C", "share_of_atoms": 0.435}, {"formula": "Cu", "share_of_atoms": 0.043}], "energy_above_that_mixture_meV_per_atom": 247}, "measured": ["Measured at 120 K: a = 7.192 Å, b = 8.987 Å, c = 9.424 Å, α = 115.14°, β = 107.20° and γ = 95.62° (Kostakis et al., Acta Crystallographica E, 2006; COD 2207787). The relaxed volume is 3.4% smaller. In the measured cell, the relaxed fractional coordinates put every atom but H within 0.12 Å of its measured place, and every H within 0.26 Å. A measured place of H is often rough, above all where it was found with X-rays, which hardly see H and put it too near the atom that it is bonded to.", "Measured: volume 11.06 Å³/atom (120 K, diffraction)."], "notes_on_the_results": {"notes": ["DFT reaches this structure both by itself and after a learned potential has taken the relaxation's first steps. No distortion of lower symmetry was looked for, except any that an order of spins or orbitals brings, so the crystal may be unstable against one.", "Another state ties with parallel spins, which are shown by convention.", "The lowest orders that were compared lie within 1 meV per magnetic atom of each other, so in this method the crystal would order only below about 10 K, if at all, unless other pairs of spins couple more strongly.", "Through its 2 N and 4 Cl, Cu shares edges with 2 Cu. That count leaves out C.", "The strongest bonds, judged by their lengths, form separate Cu₂C₂₀N₄H₁₆Cl₄ groups, and the shortest contact between those is H–H at 2.26 Å. Between atoms other than H it is C–C at 3.16 Å.", "The magnetic order is undecided, since the lowest states are too close to rank with confidence.", "The gap depends on the order: in r²SCAN+rVV10 and on the same k-points, another state, with opposed spins and no net moment, has a gap that is 0.12 eV wider.", "The band gap runs from the top of the valence bands at the zone-boundary point k = (0, 0, 0.5) in the majority spin to the bottom of the conduction bands at the zone-boundary point k = (0, 0.5, −0.5) in the other. The least direct gap within one spin lies at the zone-boundary point k = (0, 0.5, −0.5). Here k is in the reciprocal axes of the conventional cell."]}, "run_times": {"relaxation_and_ground_state": ["The learned potential PET-MAD, first guess at the structure, which DFT may not use (46 atoms): 35 s on 4 vCPUs (AMD EPYC).", "r²SCAN+rVV10 single point, 25 runs: from 6 s to 25 s (both of those: 46 atoms, 18 k-points, spin-polarised, light settings) on 16 vCPUs, summing to 5.0 min.", "r²SCAN+rVV10 relaxation, 6 runs (spin-polarised): from 19 s (46 atoms, 18 k-points, 8 steps) to 1.9 min (46 atoms, 96 k-points, 2 steps) on 16 vCPUs, summing to 6.2 min.", "r²SCAN+rVV10 single point with band energies, 3 runs (46 atoms, 96 k-points, spin-polarised): from 33 s (bands at 15 k-points) to 62 s (bands at 30 k-points) on 16 vCPUs, summing to 2.3 min.", "Together these used 3.6 vCPU-hours."]}}